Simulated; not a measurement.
{"formula": "LaCuOTe", "space_group": "P4/nmm", "property": "relaxed structure and ground state", "method": {"name": "SCAN", "program": "VASP 6.6.1", "in_general": "The crystal is relaxed with density functional theory in VASP, a plane-wave PAW code, using SCAN, a meta-GGA functional, with spin. DFT starts from a learned potential's guess (PET-MAD or PET-OMat) where that lies near the starting structure, and from the starting structure too where the guess goes far. A few collinear magnetic orders are tried wherever a moment survives, and the relaxation keeps the starting symmetry unless such an order lowers it. All this is at 0 K, for perfectly ordered crystals, without zero-point energy, spin–orbit coupling, a Hubbard U or long-range dispersion forces. VASP gives the energies, forces and stresses, and our own optimiser moves the atoms and the cell, with the stress corrected for the finite cutoff.", "caveats": ["Spin–orbit coupling, which is left out, may narrow this gap. In our tests on 257 tellurides, pooled over methods from PBE and r²SCAN to hybrids and G₀W₀, it took 0.2 eV off the gap in the median, and up to 0.6."]}, "values": {"volume_Å3_per_atom": 20.18, "density_g_per_cm3": 7.12, "formation_energy_eV_per_atom": -2.08, "band_gap_eV": 1.36, "least_direct_gap_eV": 1.36, "magnetic_order": "none"}, "structure": {"origin_choice": 2, "cell": {"a": 4.16, "c": 9.332}, "sites": [["La", "2c", 0.25, 0.25, 0.3732], ["Cu", "2a", 0.75, 0.25, 0], ["O", "2b", 0.75, 0.25, 0.5], ["Te", "2c", 0.25, 0.25, 0.8288]], "relaxed_in": "SCAN", "starting_structure": "a calculated one from the Materials Project", "before_relaxation": {"space_group": "P4/nmm", "origin_choice": 2, "cell": {"a": 4.183, "c": 9.385}, "sites": [["La", "2c", 0.25, 0.25, 0.3737], ["Cu", "2a", 0.75, 0.25, 0], ["O", "2b", 0.75, 0.25, 0.5], ["Te", "2c", 0.25, 0.25, 0.8244]]}}, "notes_on_the_results": {"notes": ["Relaxed LaCuOTe: space group P4/nmm, 8 atoms in the primitive cell, 20.18 Å³ per atom, 7.12 g/cm³", "Neighbours: La has 4 O at 2.39 Å and 4 Te at 3.49 Å [LaO₄Te₄ square antiprism; 1 more Te at 4.25 Å]. Cu has 4 Te at 2.62 Å and 4 Cu at 2.94 Å [CuTe₄ tetrahedron, angles 105 to 112°]. O has 4 La at 2.39 Å. Te has 4 Cu at 2.62 Å and 4 La at 3.49 Å. The shortest La–La distance is 3.78 Å.", "Formation energy: −2.080 eV per atom, from double hcp La (space group P6_3/mmc), fcc Cu (space group Fm-3m), O₂ molecules and trigonal Te (space group P3_121).", "Magnetism: no moments survive from a start with parallel spins.", "Band gap (SCAN): 1.36 eV, direct, at Γ. Spin–orbit coupling, which is left out, may narrow this gap. In our tests on 257 tellurides, pooled over methods from PBE and r²SCAN to hybrids and G₀W₀, it took 0.2 eV off the gap in the median, and up to 0.6."]}, "run_times": {"this_calculation": ["VASP, SCAN single point, 2 runs (8 atoms): 2.7 min (32 k-points, spin-polarised, light settings) and 13 min (128 k-points) on 4 vCPUs.", "The learned potential PET-OMat, finite-difference Hessian to precondition DFT's relaxation (8 atoms): 11 s on 4 vCPUs (AMD EPYC).", "VASP, SCAN relaxation (8 atoms, 32 k-points, 3 steps): 4.6 min on 16 vCPUs (AMD EPYC).", "VASP, SCAN single point with band energies (8 atoms, 64 k-points, bands at 61 k-points): 14 min on 4 vCPUs (AMD EPYC).", "Together these used 3.2 vCPU-hours."]}}